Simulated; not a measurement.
{"title": "First ligand exchange, on amorphous InGaZnO₄ with 6.9 OH per nm²: SiH₃(NiPr₂) binds at O–H and loses NiPr₂ as HNiPr₂", "sort": "first ligand exchange", "process": "Steps of this sort occur in a precursor's half-cycle of atomic layer deposition. These molecules and this surface are one of many combinations that were calculated for comparison, and need not be a working process.", "equation": "O–H* + SiH₃(NiPr₂) → O–SiH₃* + HNiPr₂", "notation": "A star marks what is bound to the surface. NiPr₂ is diisopropylamido.", "surface": "amorphous InGaZnO₄ with 6.9 OH per nm²", "molecules": ["SiH₃(NiPr₂), (diisopropylamino)silane (DIPAS)", "HNiPr₂, diisopropylamine"], "series": [{"series": "on several surfaces: SiH₃(NiPr₂) binds at X–H and loses NiPr₂ as HNiPr₂", "what_changes": "the surface", "here": "amorphous InGaZnO₄ with 6.9 OH per nm²"}], "method": {"slab": "The slab was cut from a glass that the learned potential PET-MAD-S 1.6 quenched from the melt, and that r²SCAN+rVV10 relaxed to zero stress. Its lower part is held, and carries three split water molecules. That potential placed the water, and annealed the slab, and r²SCAN+rVV10 then chose among several forms. This is one patch of 1.2 nm² of one glass, whose sites differ from each other and from other patches'. For this record DFT relaxed all but the 49 held atoms of the slab's 105 (Ga₁₂In₁₂Zn₁₂H₁₄O₅₅), in a periodic cell of 10.83 by 10.76 Å at 88° (1.16 nm²) that is 30 Å high.", "dft": "Plane-wave PAW DFT in our DFT code, with a cutoff of 540 eV (around which the plane waves fade out), the Γ point alone, Gaussian smearing of 0.01 eV and a dipole correction. Each gas is one molecule in a box, at the same cutoff. Structures were converged on r²SCAN+rVV10's own forces, to 0.03 eV/Å unless a doubt says otherwise, by our optimiser, in which a learned potential only chooses the next point. Each energy is then a single point with a search for lower electronic states, magnetic ones included. The values in HSE06-D3(BJ), rev-vdW-DF2, RPBE and ωB97M-V are such single points on r²SCAN+rVV10's structures, and not those methods' own minima or saddles. RPBE has no dispersion term, so can put a state that dispersion binds, as it does a large adsorbed molecule, far too high.", "search": "Paths were searched with the potential PET-MAD (PET-MAD-S 1.6, learned from r²SCAN without spin), with D3(BJ) added. From 11 choices of reacting atoms it relaxed 224 poses with the bonds half made, tried to climb from 33 of them to saddles, and drove the bonds from 20 other starts, and found 42 paths, repeats included. The choices were of these sorts: at an OH bonded to one Ga, with that group's own hydrogen; at an OH bonded to two Zn, with that group's own hydrogen; at an OH bonded to one Ga and one In, with that group's own hydrogen; at an OH bonded to one Ga, with the proton of a neighbour, an OH bonded to one Ga; at an OH bonded to two Zn, with the proton of a neighbour, an OH bonded to one In and one Zn; at an OH bonded to one Ga, with the proton of a neighbour, an OH bonded to two Zn; at an OH bonded to one Ga and one In, with the proton of a neighbour, an OH bonded to one Ga and one In. A second learned potential made 183 further searches for saddles and relaxed 200 poses of the adsorbed gas. The path that is given began as the second potential's proposal. 7 of the lowest paths were then tried in DFT. The record gives one that runs downhill from the gas if there is one, and otherwise the lowest, preferring those without side reactions. Each saddle has a negative curvature in DFT, and was followed down on both sides. A lower path, or another reaction altogether, may exist. Any barrier between the gas and the path's start wasn't searched for in DFT.", "zero_point_terms": "They are harmonic, from the vibrations of 13 atoms at and around the reacting bonds, with all the others held. Each is for r²SCAN+rVV10's own states, and needn't suit a method whose value is between others. None is given for a value whose free molecule isn't wholly among those atoms.", "warnings": "The optimiser's points go through the program's interface for dynamics, which can warn of a trajectory's energy whenever the search jumps to an unrelated structure. A real change of electronic state at a given structure shows against its single point, and is then listed as a doubt."}, "known_errors": ["This sort of step missed our check against measurements. Against 4 measured apparent activation energies, of silanes with silica's OH and of water with Al–CH₃, with zero-point terms added, r²SCAN+rVV10 was off by 0.27 eV on average (31% of their mean size), and too low in 2. On the same structures the error was 0.26 eV (30%) in HSE06-D3(BJ), 0.28 eV (33%) in rev-vdW-DF2, 0.48 eV (56%) in RPBE. Of 5 differences over 0.3 eV between those cases, r²SCAN+rVV10 had the right sign in 3, and was off by 0.45 eV (55%) on average. One reference was measured in supercritical CO₂, and one is our slope through two measured rates. No barrier of a metal precursor, or on a nitride, was checked. As a rough test of energies, one molecule's ligand exchanges in r²SCAN+rVV10 released this share of a whole cycle's measured heat, which includes the film's condensation: 72% for Al₂O₃.", "In 97 random steps of this kind, searched with one potential, a second search with twice the tries found a path more than 0.1 eV lower, or one with no barrier, in 16, where barriers averaged 0.9 eV. Three slower ones hadn't ended, and neither search can find a mechanism that wasn't among its routes.", "On our structures, mostly of non-metals, VASP's single points repeated 133 of r²SCAN+rVV10's barriers to 0.008 eV on average (1% of their mean size), and 159 reaction energies to 0.012 eV (1%). A finer k-mesh moved such values by under 0.01 eV on average (under 1%), and by 0.17 eV at most.", "Energies are electronic ones, extrapolated to no smearing, with no zero-point, thermal or entropy terms and no spin–orbit coupling. They hold for this slab and coverage, and the slab's size wasn't varied for this case."], "doubts": ["Some of these results are doubtful; see the notes after them."], "reacting_bonds": {"site_and_mechanism": "at an OH bonded to one Ga and one In, with that group's own hydrogen", "bonds_to_form": ["H96–N113", "Si106–O82"], "bonds_to_break": ["O82–H96"], "bonds_free_to_break_or_stay": ["Si106–N113"]}, "outcome": "One saddle was found on the path.", "values": [{"quantity": "barrier", "definition": "The energy of the saddle less that of the adsorbed complex. The path itself starts 0.18 eV above the latter, and no barrier between those two was calculated.", "eV": {"r²SCAN+rVV10": 0.54, "HSE06-D3(BJ)": 0.65, "rev-vdW-DF2": 0.44, "RPBE": 0.33, "ωB97M-V": 0.59}, "agreement": "The slab's 4 methods with dispersion span 0.21 eV, or 39% of r²SCAN+rVV10's value.", "zero_point_term_to_add_eV": {"r²SCAN+rVV10": 0.02}}, {"quantity": "saddle's energy from the gas", "definition": "The energy of the saddle less that of the reactants apart. It's negative where the saddle lies below the gas's level.", "eV": {"r²SCAN+rVV10": -0.42, "HSE06-D3(BJ)": -0.34, "rev-vdW-DF2": -0.34, "RPBE": 0.9, "ωB97M-V": -0.37}, "agreement": "The slab's 4 methods with dispersion agree on the sign, and span 0.08 eV, or 19% of r²SCAN+rVV10's value. RPBE, without dispersion, has the opposite sign to r²SCAN+rVV10."}, {"quantity": "reverse barrier", "definition": "The energy of the saddle less that of the path's end.", "eV": {"r²SCAN+rVV10": 0.87, "HSE06-D3(BJ)": 0.91, "rev-vdW-DF2": 0.63, "RPBE": 0.56, "ωB97M-V": 0.83}, "agreement": "The slab's 4 methods with dispersion span 0.28 eV, or 32% of r²SCAN+rVV10's value.", "zero_point_term_to_add_eV": {"r²SCAN+rVV10": -0.06}}, {"quantity": "largest rise", "definition": "Each method's own largest rise from one state to a later one, between the reactants and the products, among the states that it calculated. In r²SCAN+rVV10 it's from the adsorbed complex to the saddle.", "eV": {"r²SCAN+rVV10": 0.54, "HSE06-D3(BJ)": 0.65, "rev-vdW-DF2": 0.44, "RPBE": 0.9, "ωB97M-V": 0.59}, "agreement": "The slab's 4 methods with dispersion span 0.21 eV, or 39% of r²SCAN+rVV10's value.", "zero_point_term_to_add_eV": {"r²SCAN+rVV10": 0.02}}, {"quantity": "adsorption energy", "definition": "The energy of the adsorbed complex less that of the reactants apart. It's negative where the gas binds, before it reacts. Only places near the reacting sites were searched.", "eV": {"r²SCAN+rVV10": -0.96, "HSE06-D3(BJ)": -0.99, "rev-vdW-DF2": -0.78, "RPBE": 0.57, "ωB97M-V": -0.97}, "agreement": "The slab's 4 methods with dispersion agree on the sign, and span 0.21 eV, or 22% of r²SCAN+rVV10's value. RPBE, without dispersion, has the opposite sign to r²SCAN+rVV10."}, {"quantity": "reaction energy", "definition": "The energy of the products apart less that of the reactants apart. It's negative where the step releases energy. The surface after was relaxed from this path's end, and may not be in its lowest form.", "eV": {"r²SCAN+rVV10": -0.77, "HSE06-D3(BJ)": -0.78, "rev-vdW-DF2": -0.7, "RPBE": -0.62, "ωB97M-V": -0.77}, "agreement": "The slab's 4 methods with dispersion agree on the sign, and span 0.08 eV, or 10% of r²SCAN+rVV10's value. RPBE, without dispersion, has the same sign as r²SCAN+rVV10."}, {"quantity": "reaction energy to the lowest product found", "definition": "The same equation's energy, to the lowest product of a separate search over sites and conformers, which a learned potential proposed and DFT relaxed. No path to that product was calculated. This case's series take this value. Its route or site, before it relaxed: at an OH bonded to one Ga, with that group's own hydrogen. In it O66 is bonded to Si106 and Ga81; Si106 is bonded to H109, H108, H107 and O66.", "eV": {"r²SCAN+rVV10": -0.92, "HSE06-D3(BJ)": -0.96, "rev-vdW-DF2": -0.84, "RPBE": -0.71, "ωB97M-V": -0.91}, "agreement": "The slab's 4 methods with dispersion agree on the sign, and span 0.12 eV, or 13% of r²SCAN+rVV10's value. RPBE, without dispersion, has the same sign as r²SCAN+rVV10."}, {"quantity": "reaction energy before anything leaves", "definition": "The energy of the path's end less that of the reactants apart.", "eV": {"r²SCAN+rVV10": -1.29, "HSE06-D3(BJ)": -1.25, "rev-vdW-DF2": -0.97, "RPBE": 0.34, "ωB97M-V": -1.21}, "agreement": "The slab's 4 methods with dispersion agree on the sign, and span 0.32 eV, or 25% of r²SCAN+rVV10's value. RPBE, without dispersion, has the opposite sign to r²SCAN+rVV10."}, {"quantity": "desorption energy of what leaves", "definition": "The energy of the products apart less that of the path's end. It includes the surface's relaxation afterwards, and no barrier to it was searched for.", "eV": {"r²SCAN+rVV10": 0.52, "HSE06-D3(BJ)": 0.47, "rev-vdW-DF2": 0.27, "RPBE": -0.96, "ωB97M-V": 0.43}, "agreement": "The slab's 4 methods with dispersion agree on the sign, and span 0.25 eV, or 48% of r²SCAN+rVV10's value. RPBE, without dispersion, has the opposite sign to r²SCAN+rVV10."}], "rate_constants": {"about": "log₁₀ of rates in s⁻¹ over one saddle at one site, by harmonic transition-state theory. Each takes its method's energies, and r²SCAN+rVV10's quantum vibrations of the atoms that the zero-point terms cover, with those under 50 cm⁻¹ raised to that. The spread is that of the methods with dispersion. It isn't the whole error, since tunnelling, other paths, anharmonic motion and the other atoms' entropy are left out. None is given where a barrier is too low for the theory, or from a molecule that the method binds by under 3kT. They haven't been checked against measurements, and aren't rates of growth or etching.", "tables": [{"of": "From the adsorbed complex over the saddle. The molecule can desorb instead, so this doesn't rank gases by how readily they react.", "rates": [{"celsius": 100, "log10_per_second": {"r²SCAN+rVV10": 4.8, "HSE06-D3(BJ)": 3.2, "rev-vdW-DF2": 6.1, "RPBE": null, "ωB97M-V": 4.0}, "spread_in_decades": 2.9}, {"celsius": 200, "log10_per_second": {"r²SCAN+rVV10": 6.4, "HSE06-D3(BJ)": 5.1, "rev-vdW-DF2": 7.4, "RPBE": null, "ωB97M-V": 5.8}, "spread_in_decades": 2.3}, {"celsius": 300, "log10_per_second": {"r²SCAN+rVV10": 7.4, "HSE06-D3(BJ)": 6.4, "rev-vdW-DF2": 8.2, "RPBE": null, "ωB97M-V": 6.9}, "spread_in_decades": 1.8}, {"celsius": 400, "log10_per_second": {"r²SCAN+rVV10": 8.1, "HSE06-D3(BJ)": 7.2, "rev-vdW-DF2": 8.8, "RPBE": null, "ωB97M-V": 7.7}, "spread_in_decades": 1.6}]}, {"of": "Backwards from the path's end over the saddle. The molecule can desorb instead, so this doesn't rank gases by how readily they react.", "rates": [{"celsius": 100, "log10_per_second": {"r²SCAN+rVV10": 1.9, "HSE06-D3(BJ)": 1.4, "rev-vdW-DF2": 5.2, "RPBE": null, "ωB97M-V": 2.4}, "spread_in_decades": 3.8}, {"celsius": 200, "log10_per_second": {"r²SCAN+rVV10": 4.3, "HSE06-D3(BJ)": 3.9, "rev-vdW-DF2": 6.9, "RPBE": null, "ωB97M-V": 4.7}, "spread_in_decades": 3.0}, {"celsius": 300, "log10_per_second": {"r²SCAN+rVV10": 5.9, "HSE06-D3(BJ)": 5.6, "rev-vdW-DF2": 8.0, "RPBE": null, "ωB97M-V": 6.3}, "spread_in_decades": 2.4}, {"celsius": 400, "log10_per_second": {"r²SCAN+rVV10": 7.0, "HSE06-D3(BJ)": 6.7, "rev-vdW-DF2": 8.9, "RPBE": null, "ωB97M-V": 7.3}, "spread_in_decades": 2.2}]}]}, "states": {"about": "All of these are r²SCAN+rVV10's, unless a key names another method. An atom's number is its place in the cell, and a bonded neighbour is any atom within about 1.3 times the sum of the covalent radii, which at a saddle can be a mere contact. Energies count from the surface before the step, with any arriving gas far away. An imaginary wavenumber is from DFT's curvature along a direction that the optimiser's model gave, so its size is a lower limit. Stiff vibrations are the harmonic ones above 1300 cm⁻¹, of the atoms around the reacting bonds alone. A slab's gap and edges are those of the whole thin slab at its k-points, surface states and underside included, so they aren't the material's own. Where a molecule has no bound empty level, its LUMO is a state of its box. The dipole is the whole cell's, and is positive where its positive end is on top.", "in_order": [{"state": "the surface before the step", "is": "a minimum", "lengths_Å": {"O82–H96": 0.96}, "stiff_vibrations_per_cm": [3838], "bonded_neighbours_Å": {"O82": "H96 0.96, Ga84 1.95, In63 2.11", "H96": "O82 0.96"}, "bader_charges_e": {"O82": -1.25, "H96": 0.6}, "gap_eV": {"r²SCAN+rVV10": 1.91, "HSE06-D3(BJ)": 3.06}, "band_edges_from_the_vacuum_eV": {"r²SCAN+rVV10": {"highest_filled": -5.87, "lowest_empty": -3.96}, "HSE06-D3(BJ)": {"highest_filled": -6.7, "lowest_empty": -3.64}}, "dipole_e_Å": -0.32}, {"state": "the arriving gas", "is": "a molecule of SiC₆H₁₇N", "lengths_Å": {"Si106–N113": 1.72}, "stiff_vibrations_per_cm": [1375, 1408, 2146, 2210, 2216, 3000, 3030], "bonded_neighbours_Å": {"Si106": "H108 1.48, H109 1.48, H107 1.49, N113 1.72", "N113": "C111 1.47, C114 1.47, Si106 1.72"}, "bader_charges_e": {"Si106": 2.9, "N113": -1.54}, "homo_lumo_gap_eV": {"r²SCAN+rVV10": 4.97, "HSE06-D3(BJ)": 5.33}}, {"state": "the adsorbed complex", "is": "a minimum off the path, the lowest that was found with the gas whole, which may lie at another site", "energy_eV": -0.96, "lengths_Å": {"Si106–N113": 1.76, "N113–H105": 1.78, "Si106–H105": 2.51}, "stiff_vibrations_per_cm": [1373, 1405, 2208, 2228, 2232, 3032, 3045, 3847], "bonded_neighbours_Å": {"H105": "O76 1.00", "Si106": "H109 1.48, H108 1.48, H107 1.48, N113 1.76", "N113": "C111 1.49, C114 1.49, Si106 1.76"}, "bader_charges_e": {"H105": 0.61, "Si106": 2.89, "N113": -1.49, "sum over the atoms from the gas": 0.06}, "gap_eV": {"r²SCAN+rVV10": 1.9, "HSE06-D3(BJ)": 3.02}, "dipole_e_Å": -0.09}, {"state": "the path's start", "is": "a minimum", "energy_eV": -0.78, "lengths_Å": {"H96–N113": 1.72, "Si106–O82": 3.45, "O82–H96": 1.01, "Si106–N113": 1.76}}, {"state": "the saddle", "is": "a saddle", "energy_eV": -0.42, "lengths_Å": {"H96–N113": 1.06, "Si106–O82": 2.74, "O82–H96": 1.67, "Si106–N113": 1.84}, "angles_deg": {"O82–H96–N113": 143, "Si106–N113–H96": 97, "H96–O82–Si106": 54, "N113–Si106–O82": 65}, "imaginary_wavenumber_per_cm": 72, "bonded_neighbours_Å": {"O82": "Ga84 1.87, In63 2.03", "H96": "N113 1.06", "Si106": "H108 1.47, H109 1.47, H107 1.49, N113 1.84", "N113": "H96 1.06, C111 1.52, C114 1.52, Si106 1.84"}, "bader_charges_e": {"O82": -1.3, "H96": 0.52, "Si106": 2.87, "N113": -1.37}, "gap_eV": {"r²SCAN+rVV10": 1.91, "HSE06-D3(BJ)": 3.05}, "dipole_e_Å": 0.4}, {"state": "the path's end", "is": "a minimum", "energy_eV": -1.29, "lengths_Å": {"H96–N113": 1.04, "Si106–O82": 1.67, "O82–H96": 2.39, "Si106–N113": 2.07}, "bonded_neighbours_Å": {"O82": "Si106 1.67, Ga84 1.92, In63 2.15", "H96": "N113 1.04", "Si106": "H109 1.48, H107 1.49, H108 1.61, O82 1.67, N113 2.07", "N113": "H96 1.04, C114 1.50, C111 1.50, Si106 2.07"}, "bader_charges_e": {"O82": -1.5, "H96": 0.47, "Si106": 2.98, "N113": -1.22}, "gap_eV": {"r²SCAN+rVV10": 1.92, "HSE06-D3(BJ)": 3.07}, "dipole_e_Å": 0.12, "other_bonds_since_the_reactants": "In63–H108 formed"}, {"state": "the surface after the step", "is": "a minimum", "lengths_Å": {"Si106–O82": 1.66}, "stiff_vibrations_per_cm": [2196, 2220, 2247], "bonded_neighbours_Å": {"O82": "Si106 1.66, Ga84 1.97, In63 2.12", "Si106": "H107 1.48, H109 1.48, H108 1.49, O82 1.66"}, "bader_charges_e": {"O82": -1.51, "Si106": 2.94}, "gap_eV": {"r²SCAN+rVV10": 1.91, "HSE06-D3(BJ)": 3.05}, "band_edges_from_the_vacuum_eV": {"r²SCAN+rVV10": {"highest_filled": -6.03, "lowest_empty": -4.13}, "HSE06-D3(BJ)": {"highest_filled": -6.85, "lowest_empty": -3.8}}, "dipole_e_Å": -0.43}, {"state": "the leaving gas", "is": "a molecule of C₆H₁₅N", "lengths_Å": {"H96–N113": 1.02}, "stiff_vibrations_per_cm": [1307, 1337, 1347, 1493, 2903, 3008, 3468], "bonded_neighbours_Å": {"H96": "N113 1.02", "N113": "H96 1.02, C111 1.46, C114 1.46"}, "bader_charges_e": {"H96": 0.33, "N113": -1.04}, "homo_lumo_gap_eV": {"r²SCAN+rVV10": 5.03, "HSE06-D3(BJ)": 5.45}}]}, "structures": {"about": "Positions in Å of the reacting groups and the atoms that hold them, with the vacuum along +z. The slab is periodic in its plane, so two bonded atoms may be printed a cell apart. The minima and saddles are r²SCAN+rVV10's.", "the path's start": "In63 1.54 2.57 16.11; O82 0.91 4.25 17.15; Ga84 0.20 5.33 15.75; H96 1.11 4.63 18.06; Si106 2.07 3.79 20.36; H107 3.22 4.11 21.25; H108 2.54 2.85 19.31; H109 1.03 3.11 21.16; C110 0.11 6.20 21.53; C111 0.10 5.75 20.08; C112 -1.00 4.72 19.82; N113 1.44 5.26 19.63; C114 2.49 6.32 19.51; C115 3.61 5.83 18.59; C116 1.97 7.65 18.98; H117 0.28 5.36 22.20; H118 0.88 6.95 21.72; H119 -0.86 6.64 21.80; H120 -0.13 6.59 19.43; H121 -0.93 3.87 20.50; H122 -0.96 4.35 18.79; H123 -1.97 5.19 19.97; H124 2.93 6.50 20.50; H125 3.23 5.75 17.56; H126 4.03 4.87 18.90; H127 4.43 6.55 18.58; H128 1.27 8.14 19.66; H129 2.82 8.32 18.85; H130 1.47 7.51 18.02", "the saddle": "In63 1.50 2.58 16.14; O82 0.98 4.23 17.20; Ga84 0.25 5.26 15.81; H96 1.06 5.48 18.31; Si106 1.90 4.02 19.77; H107 2.44 4.22 21.14; H108 3.00 3.57 18.91; H109 0.79 3.06 19.82; C110 0.18 6.42 21.44; C111 0.00 6.11 19.97; C112 -1.09 5.07 19.73; N113 1.31 5.70 19.31; C114 2.40 6.76 19.35; C115 3.50 6.40 18.36; C116 1.86 8.14 19.02; H117 0.48 5.53 22.00; H118 0.91 7.21 21.63; H119 -0.78 6.76 21.85; H120 -0.29 7.01 19.42; H121 -1.05 4.27 20.47; H122 -1.01 4.64 18.74; H123 -2.06 5.56 19.80; H124 2.80 6.75 20.36; H125 3.09 6.30 17.35; H126 4.04 5.48 18.62; H127 4.24 7.20 18.34; H128 1.14 8.52 19.75; H129 2.69 8.84 18.99; H130 1.38 8.15 18.04", "the path's end": "In63 1.55 2.53 16.23; O82 0.80 4.26 17.25; Ga84 0.18 5.31 15.76; H96 -0.04 6.13 18.49; Si106 1.31 4.00 18.82; H107 2.58 4.50 19.42; H108 2.04 2.67 18.32; H109 0.47 3.25 19.77; C110 -0.10 5.27 21.75; C111 -0.64 5.72 20.40; C112 -1.80 4.85 19.92; N113 0.43 5.80 19.36; C114 1.48 6.84 19.66; C115 2.30 7.09 18.40; C116 0.90 8.16 20.15; H117 0.29 4.25 21.70; H118 0.69 5.92 22.11; H119 -0.91 5.29 22.48; H120 -1.04 6.73 20.51; H121 -1.51 3.81 19.79; H122 -2.21 5.23 18.98; H123 -2.60 4.90 20.65; H124 2.13 6.41 20.43; H125 1.69 7.62 17.66; H126 2.69 6.18 17.94; H127 3.16 7.72 18.66; H128 0.44 8.10 21.13; H129 1.71 8.89 20.22; H130 0.17 8.55 19.43"}, "notes_on_the_results": {"doubts": ["At the path's end what is to leave is still bonded to an overfull atom (Si106–N113). No sound way on from there was found, so a higher saddle may follow."]}, "run_times": ["search for the step's paths with the learned potential PET-MAD and D3(BJ) (130 atoms): 6,291 s on 16 vCPUs (AMD EPYC).", "first guesses at the step's saddles with the learned potential PET-MAD and D3(BJ) (130 atoms): 613 s on 16 vCPUs (AMD EPYC).", "searches for saddles and their ends with a learned potential, and not DFT, 3 runs (130 atoms): 39 to 310 s each on one shared H100.", "turning groups about their bonds, with no energies: 4 s on 4 vCPUs (AMD EPYC).", "relaxations with a learned potential, and not DFT, 2 runs (108 to 130 atoms): 33 to 45 s each on one shared H100.", "checks of the proposed structures with the learned potential PET-MAD and D3(BJ), 2 runs (130 atoms): 140 to 258 s each on 8 vCPUs (AMD EPYC).", "r²SCAN+rVV10 relaxation in our DFT code, with the learned potential PET-MAD choosing the steps, 10 runs (105 to 130 atoms): 46 to 396 s each on 16 vCPUs (AMD EPYC, AMD EPYC 9755, Intel Xeon).", "r²SCAN+rVV10 single point in our DFT code, with a search for lower electronic states, 13 runs (105 to 130 atoms): 54 to 136 s each on 16 vCPUs (AMD EPYC, Intel Xeon).", "r²SCAN+rVV10 relaxation of a molecule in our DFT code, with the learned potential PET-MAD choosing the steps, 3 runs (22 to 25 atoms): 45 to 113 s each on 8 vCPUs (AMD EPYC, Intel Xeon).", "r²SCAN+rVV10 single point of a molecule in our DFT code, with a search for lower electronic states, 3 runs (22 to 25 atoms): 52 to 207 s each on 8 vCPUs (AMD EPYC, Intel Xeon).", "r²SCAN+rVV10 search for saddles and their ends in our DFT code, with the learned potential PET-MAD choosing the steps, 2 runs (130 atoms): 1,650 to 1,695 s each on 16 vCPUs (AMD EPYC, AMD EPYC 9755).", "search for the lowest product with the learned potential PET-MAD and D3(BJ) (130 atoms): 946 s on 16 vCPUs (AMD EPYC).", "rev-vdW-DF2 single point in our DFT code, with a search for lower electronic states, 2 runs (105 to 108 atoms): 56 to 62 s each on 16 vCPUs (AMD EPYC).", "RPBE single point in our DFT code, with a search for lower electronic states, 2 runs (105 to 108 atoms): 48 to 79 s each on 16 vCPUs (AMD EPYC, Intel Xeon).", "HSE06-D3(BJ) single point in our DFT code, with a search for lower electronic states (108 atoms): 483 s on 16 vCPUs (Intel Xeon).", "ωB97M-V single point in our DFT code, with a search for lower electronic states, 2 runs (105 to 108 atoms): 784 to 1,137 s each on 16 vCPUs (Intel Xeon, Intel Xeon 6975P-C).", "rev-vdW-DF2 single point of a molecule in our DFT code, with a search for lower electronic states, 2 runs (22 to 25 atoms): 30 to 200 s each on 8 vCPUs (AMD EPYC, Intel Xeon).", "RPBE single point of a molecule in our DFT code, with a search for lower electronic states, 2 runs (22 to 25 atoms): 18 to 143 s each on 8 vCPUs (AMD EPYC, Intel Xeon).", "HSE06-D3(BJ) single point of a molecule in our DFT code, with a search for lower electronic states (25 atoms): 13 s on one H200.", "ωB97M-V single point of a molecule in our DFT code, with a search for lower electronic states (25 atoms): 18 s on one H200.", "HSE06-D3(BJ) single point of a molecule in our DFT code, with a search for lower electronic states (22 atoms): 37 s on 16 vCPUs (Intel Xeon).", "ωB97M-V single point of a molecule in our DFT code, with a search for lower electronic states (22 atoms): 77 s on 16 vCPUs (AMD EPYC).", "HSE06-D3(BJ) single point in our DFT code, with a search for lower electronic states (105 atoms): 14 s on one H200.", "rev-vdW-DF2 single points on 4 structures in our DFT code, with a search for lower electronic states (130 atoms): 183 s on 16 vCPUs (AMD EPYC).", "RPBE single points on 4 structures in our DFT code, with a search for lower electronic states (130 atoms): 112 s on 16 vCPUs (AMD EPYC).", "HSE06-D3(BJ) single points on 4 structures in our DFT code, with a search for lower electronic states (130 atoms): 1,219 s on 16 vCPUs (Intel Xeon).", "ωB97M-V single points on 4 structures in our DFT code, with a search for lower electronic states (130 atoms): 3,762 s on 16 vCPUs (Intel Xeon).", "r²SCAN+rVV10 force constants by finite differences in our DFT code, 5 runs (105 to 130 atoms): 174 to 1,146 s each on 16 vCPUs (AMD EPYC, Intel Xeon).", "r²SCAN+rVV10 force constants by finite differences in our DFT code, 2 runs (22 to 25 atoms): 392 to 403 s each on 8 vCPUs (AMD EPYC, Intel Xeon)."]}